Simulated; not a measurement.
{"formula": "VNi9Sn2", "space_group": "P4/mmm", "property": "plasma frequency and Fermi velocity", "method": {"name": "r²SCAN", "program": "The DFT code and BoltzTraP2 26.3.1", "known_error": "In our tests on 28 metals, its plasma frequencies missed the measured ones by 13% in the median and were mostly too high, most of all in the magnets Fe and FeSn, at 1.7 and 2.6 times the measured."}, "notes": ["BoltzTraP2 interpolated the bands from 889 irreducible k-points. The sums over the Fermi surface are at 300 K, without spin–orbit coupling. The plasma frequency is Drude's, unscreened. All electrons are taken to have one mean free path λ, which isn't calculated. Correlations that make electrons heavier are left out."], "values": {"plasma_frequency_eV": 2.01, "rms_fermi_velocity_1e5_m_per_s": 2.13, "resistivity_times_mean_free_path_1e-16_ohm_m2": 27.9, "lowest_plasma_frequency_eV": 1.58, "highest_plasma_frequency_eV": 2.2, "resistivity_times_mean_free_path_along_best_axis_1e-16_ohm_m2": 24.1, "resistivity_times_mean_free_path_along_worst_axis_1e-16_ohm_m2": 40.8}, "structure": {"cell": {"a": 3.643, "c": 10.827}, "sites": [["V", "1a", 0, 0, 0], ["Ni", "1c", 0.5, 0.5, 0], ["Ni", "2e", 0, 0.5, 0.5], ["Ni", "2h", 0.5, 0.5, 0.3267], ["Ni", "4i", 0, 0.5, 0.1516], ["Sn", "2g", 0, 0, 0.3285]], "relaxed_in": "r²SCAN", "starting_structure": "a calculated one, made by putting other elements into a structure from the Materials Project or the Crystallography Open Database and relaxing it with the learned potential PET-OMat"}, "ground_state": {"method": "r²SCAN", "program": "dft", "energy_above_hull_meV_per_atom": 6, "magnetic_order": "none"}, "notes_on_the_results": {"notes": ["The plasma frequency is 2.20 eV in the ab plane and 1.58 along c, with a root mean square of 2.01. On their own k-mesh, these sums have 0.41 states per eV and atom at the Fermi level.", "The resistivity times λ is 24.1 × 10⁻¹⁶ Ω m² in the ab plane and 40.8 along c, with a harmonic mean of 27.9."]}, "run_times": {"this_property": ["r²SCAN single point with band energies (12 atoms, 324 k-points, bands at 60 k-points): 23 s on 4 vCPUs (AMD EPYC).", "r²SCAN single point with band energies, 7 runs (12 atoms, 324 k-points): from 9 s (bands at 140 k-points) to 25 s (bands at 355 k-points) on 16 vCPUs, summing to 2.1 min.", "BoltzTraP2, band interpolation and Boltzmann transport, 4 runs (12 atoms, 11 bands): from 5 s (60 irreducible k-points) to 11 s (889 irreducible k-points) on 4 vCPUs (AMD EPYC), summing to 26 s.", "Together these used 37 vCPU-minutes."]}}